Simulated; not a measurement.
{"series": "Capture at the (+1/0) level of Sn_Zn in wurtzite ZnO, alone and with a neighbouring defect", "what_changes": "the neighbour", "about": "These values are gathered from the members' own records, and the series may have further members that aren't given here. A pair of members is compared in the methods that have both. The methods disagree on it if two put it in opposite orders, each by more than any stated margin, and it's otherwise too close to tell if one is within that margin. Signs are counted likewise. A percentage is null where the mean size is within the margin. Agreement between methods doesn't show that they're right.", "quantities": [{"quantity": "the level above the valence band, in eV", "methods_and_checks": ["DFT, in supercells of 120 to 224 sites, with the screened hybrid HSE06, r²SCAN with 1/ε∞ of exact exchange (DD-r²SCAN), the middle-range hybrid HISS and plain r²SCAN. Each has its own band edges and its own curves, along the line between the two charges' minima. A small v is a vacancy. HSE06's levels passed their lab check, missing 55 measured ones, mostly in Si, Ge and GaN, by 0.13 eV on average (10% of the gap), while HISS's and r²SCAN's failed it. HSE06's differences within a host missed by 0.14 eV, nearly their own mean size, its only three in oxides were about 0.4 eV too shallow, and no gate oxide or silicon nitride was checked."], "members": [{"member": "Sn_Zn–v_Zn", "note": "It's outside the gap in r²SCAN.", "HSE06": 0.49, "DD-r²SCAN": 1.01, "r²SCAN": -0.02}, {"member": "S_O–Sn_Zn", "note": "+1 is never the stable charge. Its own record has further notes. It's outside the gap in r²SCAN.", "HSE06": 2.4, "DD-r²SCAN": 2.91, "HISS": 3.04, "r²SCAN": 1.43}], "agreement": {"margin": 0.03, "all methods": {"on_each_member's_sign": {"agree": 1, "disagree": 0, "too_close_to_tell": 1}, "on_each_pair's_order": {"agree": 1, "disagree": 0}}, "DD-r²SCAN against HSE06": {"on_each_member's_sign": {"agree": 2, "disagree": 0}, "on_each_pair's_order": {"agree": 1, "disagree": 0}, "mean_difference": 0.515, "mean_absolute_difference_as_percent_of_the_mean_size": 35.6, "mean_absolute_difference_in_changes_between_members_as_percent_of_their_mean_size": 0.5}, "r²SCAN against HSE06": {"on_each_member's_sign": {"agree": 1, "disagree": 0, "too_close_to_tell": 1}, "on_each_pair's_order": {"agree": 1, "disagree": 0}, "mean_difference": -0.74, "mean_absolute_difference_as_percent_of_the_mean_size": 51.2, "mean_absolute_difference_in_changes_between_members_as_percent_of_their_mean_size": 24.1}}}, {"quantity": "the mean of the two charges' relaxation energies, in eV", "methods_and_checks": ["DFT, in supercells of 120 to 224 sites, with the screened hybrid HSE06, r²SCAN with 1/ε∞ of exact exchange (DD-r²SCAN), the middle-range hybrid HISS and plain r²SCAN. Each has its own band edges and its own curves, along the line between the two charges' minima. A small v is a vacancy. These missed their lab check: 20 in HSE06, mostly in GaN, were too large by 0.17 eV on average (53% of their mean), as an offset and not a factor, though changes within a host were good to 28%."], "members": [{"member": "Sn_Zn–v_Zn", "note": "r²SCAN's rests on an extended curve.", "HSE06": 0.72, "DD-r²SCAN": 0.87, "r²SCAN": 0.28}, {"member": "S_O–Sn_Zn", "note": "+1 is never the stable charge. Its own record has further notes. HSE06's and r²SCAN's rest on an extended curve.", "HSE06": 0.65, "DD-r²SCAN": 0.7, "HISS": 0.81, "r²SCAN": 0.48}], "agreement": {"margin": 0.03, "all methods": {"on_each_member's_sign": {"agree": 2, "disagree": 0}, "on_each_pair's_order": {"agree": 0, "disagree": 1}}, "DD-r²SCAN against HSE06": {"on_each_member's_sign": {"agree": 2, "disagree": 0}, "on_each_pair's_order": {"agree": 1, "disagree": 0}, "mean_difference": 0.1, "mean_absolute_difference_as_percent_of_the_mean_size": 14.6, "mean_absolute_difference_in_changes_between_members_as_percent_of_their_mean_size": 142.9}, "r²SCAN against HSE06": {"on_each_member's_sign": {"agree": 2, "disagree": 0}, "on_each_pair's_order": {"agree": 0, "disagree": 1}, "mean_difference": -0.305, "mean_absolute_difference_as_percent_of_the_mean_size": 44.5, "mean_absolute_difference_in_changes_between_members_as_percent_of_their_mean_size": 385.7}}}, {"quantity": "the classical barrier to capturing an electron, in eV, where the level is in the gap and the curves give one under 2.5", "methods_and_checks": ["DFT, in supercells of 120 to 224 sites, with the screened hybrid HSE06, r²SCAN with 1/ε∞ of exact exchange (DD-r²SCAN), the middle-range hybrid HISS and plain r²SCAN. Each has its own band edges and its own curves, along the line between the two charges' minima. A small v is a vacancy. These missed their lab check: half of 16 in HSE06 were 0.12 to 2.3 eV where the measured activation energy is under 0.09, so a high one doesn't show that the real capture is slow."], "members": [{"member": "Sn_Zn–v_Zn"}, {"member": "S_O–Sn_Zn", "note": "+1 is never the stable charge. Its own record has further notes.", "HSE06": 0.09, "DD-r²SCAN": 0.01, "HISS": 0.04}]}, {"quantity": "the classical barrier to capturing a hole, in eV, where the level is in the gap and the curves give one under 2.5", "methods_and_checks": ["DFT, in supercells of 120 to 224 sites, with the screened hybrid HSE06, r²SCAN with 1/ε∞ of exact exchange (DD-r²SCAN), the middle-range hybrid HISS and plain r²SCAN. Each has its own band edges and its own curves, along the line between the two charges' minima. A small v is a vacancy. These missed their lab check: half of 16 in HSE06 were 0.12 to 2.3 eV where the measured activation energy is under 0.09, so a high one doesn't show that the real capture is slow."], "members": [{"member": "Sn_Zn–v_Zn", "note": "DD-r²SCAN's rests on an extended curve.", "HSE06": 0.0, "DD-r²SCAN": 0.01}, {"member": "S_O–Sn_Zn", "note": "+1 is never the stable charge. Its own record has further notes."}]}]}